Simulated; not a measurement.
{"formula": "CaCo2O4", "space_group": "Pnma", "property": "point defect", "of": {"defect": "Ca on Co's site", "site": ["Co", "4c", 0.056, 0.25, 0.3883]}, "method": {"name": "HSE06 supercell at one k-point, with the atoms held where r²SCAN left them after a search in PBEsol, and corrected for its size", "program": "VASP 6.6.1, with our DFT code for the band gap and the permittivities, and pydefect 0.10.1 for the correction", "known_error": "This sort of defect wasn't checked systematically, but donors' levels deeper than 0.1 eV were 0.3 eV from measured ones on average, and anion vacancies' 0.5 eV; it binds localised holes less deeply than our study in r²SCAN, by up to 2 eV in the widest gaps."}, "notes": ["Charges from +1 to −1 were calculated, in a supercell of 112 atoms whose images lie 10.5 Å apart. There, at one mean-value k-point, away from Γ, VASP relaxed nine defect structures with PBEsol, and then, with r²SCAN, the best at each charge that the defect held. A relaxation stops, often at its first step in the second functional, once it is predicted to gain under 4 meV more in the first or 8 meV in the second, and that gain is counted. One that runs out of steps may have up to 50 meV left. The size correction (after Kumagai and Oba) uses a static permittivity of 11.4 to 11.6 by axis. Of two sites it is on the one that is lowest at a charge of −1, by 0.28 eV in PBEsol. Its other charges were started only there, and on another site its levels may differ.", "Only the nearest neighbours are listed, so longer bonds may be left out. The host's Co may turn high-spin beside a defect, which wasn't sought, so lower states may have been missed.", "HSE06 may make the gap of a non-magnetic compound of Co far too wide, as it does pyrite's by over 1 eV, so levels may lie nearer one edge or both than is given.", "The remaining notes are on the crystal's structure and ground state.", "A real form can lie above another if it is made at high pressure or temperature. DFT can also misrank two forms, as r²SCAN puts rutile above anatase, and hcp Co above bcc.", "The gap in r²SCAN is typically 20 to 30% too narrow, by our tests."], "structure": {"cell": {"a": 8.763, "b": 2.899, "c": 10.244}, "sites": [["Ca", "4c", 0.2385, 0.25, 0.1638], ["Co", "4c", 0.056, 0.25, 0.3883], ["Co", "4c", 0.0844, 0.25, 0.9024], ["O", "4c", 0.0804, 0.25, 0.5719], ["O", "4c", 0.3026, 0.25, 0.8453], ["O", "4c", 0.3862, 0.25, 0.5235], ["O", "4c", 0.4681, 0.25, 0.288]], "relaxed_in": "r²SCAN", "starting_structure": "a calculated one from the Materials Project"}, "values": {"host_band_gap_eV": 3.56, "stable_charges": [0, -1], "further_charges_may_be_stable": true, "transition_levels": [{"charges": "0/-1", "above_valence_band_eV": 0.78, "below_conduction_band_eV": 2.78}]}, "ground_state": {"method": "r²SCAN", "program": "our DFT code", "energy_above_hull_meV_per_atom": 34, "magnetic_order": "none"}, "notes_on_the_results": {"notes": ["VASP then ran HSE06 on two of the defect's structures and on the perfect cell, with the atoms held. Those are the states that were stable in r²SCAN or might become so, and the hybrid hasn't tested any other charge. The valence-band top is the perfect cell's highest level, moved by r²SCAN's step from its k-point to the true top, and the gap of 3.6 eV is HSE06's by our DFT code.", "As the Fermi level rises through the gap, the defect's charge goes from 0 to −1. (0/−1) lies 0.78 eV above the valence-band top and 2.78 eV below the conduction-band bottom. No positive state was found to be stable in the gap (but no starting structure put a second hole into the first one's distortion).", "Counting from the valence-band top, the study from r²SCAN's energies, in the same gap, has (0/−1) at 0.41 eV. That study's energy at a charge of 0 isn't plain r²SCAN's, whose self-interaction tends to spread a carrier. The trapped hole's energy is taken from its orbital, as calculated in the same structure without that carrier.", "At a charge of −1, it has 6 O at 2.12 to 2.23 Å, where Co had 6 O at 1.89 to 1.96 Å. At a charge of 0, with one unpaired electron and 84% of the atoms' spin on one Co, it has 6 O at 2.12 to 2.24 Å, where Co had 6 O at 1.89 to 1.96 Å.", "With self-interaction taken out, the study in r²SCAN traps a hole 0.41 eV from the valence-band top, at a charge of 0. Methods can differ by half an eV or more on such a carrier, even on one structure.", "The remaining notes are on the crystal's structure and ground state.", "The crystal lies 34 meV per atom above another structure of this formula, one from the Materials Project in space group Pmmn."]}, "run_times": {"this_property": ["Our DFT code, r²SCAN single point (28 atoms, 40 k-points): 13 s on 4 vCPUs (AMD EPYC).", "Our DFT code, HSE06 single point with band energies (28 atoms, 81 k-points, bands at 4 k-points): 5.1 min on 16 vCPUs (AMD EPYC).", "Our DFT code, r²SCAN single point with band energies (28 atoms, 108 k-points, bands at 4 k-points): 30 s on 4 vCPUs (AMD EPYC).", "Our DFT code, r²SCAN DFPT Γ-point phonons, permittivity and Born charges with their ground state (28 atoms, 108 k-points, further k-points of its own for the field's response): 1.9 min on 16 vCPUs (AMD EPYC).", "pydefect, finite-size charge corrections, 14 runs: 2 to 5 s each on 4 vCPUs (AMD EPYC), summing to 41 s.", "Its runs, timed or not, include those on the perfect crystal, and the semilocal search for the defect's structures."]}}